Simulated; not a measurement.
{"formula": "WO3", "space_group": "P2_1/c", "property": "point defect", "of": {"defect": "As on O's site", "site": ["O", "4e", 0.2482, 0.1849, 0.4941]}, "method": {"name": "HSE06 supercell at one k-point, with the atoms relaxed from where r²SCAN left them after a search in PBEsol, and corrected for its size, with r²SCAN's changes of energy in a larger supercell of 160 atoms", "program": "VASP 6.6.1, with our DFT code for the band gap and the permittivities, and pydefect 0.10.1 for the correction", "known_error": "This sort of defect wasn't checked systematically, but donors' levels deeper than 0.1 eV were 0.3 eV from measured ones on average, and anion vacancies' 0.5 eV; those tests had no larger supercell and no relaxation in the hybrid. This method failed a later check on impurities of many sorts, though it would have passed without the cases in Ge. It missed 11 of 52 measured levels, and we allowed at most a fifth. With each missed one put at a band edge, it was off by 17% of the gap on average, and a guess of mid-gap by 24%. That leaves out 54 more, which it hadn't settled or hadn't been run for. Of the 33 in hosts other than Ge it missed 2, and was off by 9%, against that guess's 24%."}, "notes": ["In such a compound of W, HSE06's gap may be too wide as well as too narrow, and the levels' depths err with it.", "The remaining notes are on the crystal's structure and ground state.", "The gap in r²SCAN is typically 20 to 30% too narrow, by our tests."], "caution": "Some of these results are doubtful; see the notes after them.", "values": {"host_band_gap_eV": 3.08, "stable_charges": null, "transition_levels": [{"charges": "+3/+2", "above_valence_band_eV": null, "below_conduction_band_eV": null}, {"charges": "+2/+1", "above_valence_band_eV": null, "below_conduction_band_eV": null}, {"charges": "+1/0", "above_valence_band_eV": null, "below_conduction_band_eV": null}]}, "structure": {"cell": {"a": 5.285, "b": 5.193, "c": 7.742, "beta": 91.37}, "sites": [["W", "4e", 0.2458, 0.2351, 0.2139], ["O", "4e", 0.0395, 0.5372, 0.2827], ["O", "4e", 0.2482, 0.1849, 0.4941], ["O", "4e", 0.4687, 0.5315, 0.7173]], "relaxed_in": "r²SCAN", "starting_structure": "a calculated one from the Materials Project"}, "ground_state": {"method": "r²SCAN", "program": "our DFT code", "energy_above_hull_meV_per_atom": 0, "magnetic_order": "none"}, "notes_on_the_results": {"notes": ["Charges from +3 to −1 were calculated, in a supercell of 64 atoms whose images lie 10.4 Å apart. There, at one mean-value k-point, away from Γ, VASP relaxed 93 defect structures with PBEsol, and then, with r²SCAN, the best at each charge that the defect held. A relaxation stops, often at its first step in the second functional, once it is predicted to gain under 4 meV more in the first or 8 meV in the second, and that gain is counted. One that runs out of steps may have up to 50 meV left. The size correction (after Kumagai and Oba) uses a static permittivity of 10 to 60 by axis. Each of three sites of O had its own search through the charges. The numbers here are for the site O2, on which the defect costs least in r²SCAN, to within 0.05 eV, at a charge of +3.", "VASP then relaxed the perfect cell and three of the defect's structures in HSE06, on the same lattice. The perfect cell's atoms moved by up to 0.06 Å, which gained 0.16 eV, and the defect's structures were given the same moves beforehand. The valence-band top is the perfect cell's highest level, moved by r²SCAN's step from its k-point to the true top. The gap of 3.08 eV is HSE06's by our DFT code on r²SCAN's structure, less the 0.01 eV by which relaxing narrowed it at the cell's k-point. These values leave out spin–orbit coupling, which narrows the ground state's gap by 0.02 eV.", "With r²SCAN, VASP also relaxed the states that are stable or nearly so in a larger supercell, of 160 atoms whose images lie 13.9 Å apart, and corrected them likewise. That changed their energies by +0.27 eV at +3, +0.77 eV at +2 and +0.49 eV at +1. HSE06 wasn't run in that cell, and its energies at those charges are given the same changes.", "As the Fermi level rises through the gap, the defect's charge seems to go from +3 to +2, then +1, then 0. (+3/+2) isn't settled: at a charge of +2, its electron might trap itself in so polar a crystal, and no distortion that would trap it was calculated. (+2/+1) isn't settled: at a charge of +2, its electron might trap itself in so polar a crystal, and no distortion that would trap it was calculated. (+1/0) isn't settled: at a charge of +1, a further electron may well be held like the one before it, but this method can't show by how much. It isn't known whether the defect can turn negative.", "Counting from the valence-band top, the study from r²SCAN's energies, in HSE06's gap of 3.09 eV on r²SCAN's structure, has (+3/+2) not settled; (+2/+1) not settled; (+1/0) not settled. Not all of that study's levels are settled.", "At a charge of +3, it has 2 O at 1.82 to 1.91 Å, where O had 1 W at 1.74 Å (of which 1 W is now 2.65 Å away), and lies 1.7 Å off the site.", "At a charge of +1 it can rearrange, but the best such structure that was found misses being stable by 0.66 eV where it comes nearest: it has 1 O at 1.89 Å, where O had 1 W at 1.74 Å (of which 1 W is now 2.61 Å away), and lies 1.1 Å off the site.", "The defect's own relaxation in HSE06 gained 0.06 eV at +3, 0.07 eV at +2 and 0.06 eV at +1.", "At a charge of +1 at least one starting structure didn't settle, or rearranged the whole cell, and is left out. Not every starting structure settled in the search for a distortion that traps an electron at a charge of +1, so a lower state at a charge of 0 may have been missed.", "The levels on the other sites are only for information, and are from r²SCAN's energies in the first supercell, counted from HSE06's valence-band top. On O1 it costs 0.41 eV more in mid-gap, and has (+3/+2) shallow, about 0.14 eV from the conduction-band bottom by a hydrogen-like model; (+2/+1) shallow, about 0.064 eV from the conduction-band bottom by a hydrogen-like model; (+1/0) shallow, about 0.016 eV from the conduction-band bottom by a hydrogen-like model, though not all of that is settled. On O3 it costs 0.45 eV more in mid-gap, and has (+3/+2) at 2.95 eV; (+2/+1) not settled; (+1/0) not settled, though not all of that is settled. So a lower state on another site may have been missed.", "These further numbers aren't settled. By HSE06's own states, at +3, +2 and +1, the metastable (+2/+1) lies 0.34 eV below the conduction-band bottom, and (+3/+2) lies 0.80 eV inside the conduction band.", "No charge more positive than +3 was calculated, though it may reach one, so a level may be missing. At a charge of +2 the larger supercell changed the energy by far more than is usual, so the two cells may have relaxed to different structures, and the energies and levels there are less sure. Only the nearest neighbours are listed, so longer bonds may be left out. An element's sites are numbered in the order in which the structure lists them.", "This defect has settled charges or levels only in r²SCAN, so no other functional confirms them."]}, "run_times": {"this_property": ["Our DFT code, r²SCAN single point (16 atoms, 48 k-points): 5 s on 4 vCPUs (AMD EPYC).", "Our DFT code, HSE06 single point with band energies (16 atoms, 48 k-points, bands at 4 k-points): 72 s on 16 vCPUs (Intel Xeon).", "Our DFT code, r²SCAN single point with band energies (16 atoms, 96 k-points, bands at 4 k-points): 7 s on 4 vCPUs (AMD EPYC).", "Our DFT code, r²SCAN DFPT Γ-point phonons, permittivity and Born charges with their ground state (16 atoms, 72 k-points, further k-points of its own for the field's response): 84 s on 16 vCPUs (Intel Xeon).", "pydefect, finite-size charge corrections, 107 runs: 1 to 3 s each on 4 vCPUs (AMD EPYC), summing to 4.0 min.", "Its runs, timed or not, include those on the perfect crystal, and the semilocal search for the defect's structures."]}}